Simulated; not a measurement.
{"formula": "Cr2SeS2", "space_group": "Immm", "property": "relaxed structure and formation energy", "method": {"name": "r²SCAN", "program": "dft", "known_error": "On compounds other than oxides and halides in our tests, it missed measured formation enthalpies by 0.06 eV per atom and volumes by 1.6% on average. Its competing phases and elements may have used any of our builds. Put on one zero, their energies agreed within 0.13 meV per atom in nine of ten, but about one magnetic run in fifty ended in another state."}, "notes": ["A learned potential took the relaxation's first steps, and DFT finished it. No distortion of lower symmetry was looked for, except any that an order of spins or orbitals brings, so the crystal may be unstable against one.", "The hull is built from a list of measured and predicted phases of these elements, in the same method. Most of those were relaxed by a learned potential and then loosely by DFT, which in a few left the potential's cell as it was.", "In our tests the cohesive energies of 22 transition metals missed by 0.4 eV per atom on average, and a compound carries its elements' errors in proportion.", "Our list of phases has no other structure of this formula, so none was compared.", "Its gap is called direct or indirect in the zone of the magnetic cell, which is twice as large as the crystal's primitive cell and folds its bands.", "r²SCAN can choose the wrong magnetic order, or give one to a crystal that really has none."], "caution": "Some of these results are doubtful; see the notes after them.", "structure": {"cell": {"a": 3.529, "b": 4.752, "c": 11.324}, "sites": [["Cr", "4i", 0, 0, 0.1602], ["Se", "2b", 0, 0.5, 0.5], ["S", "4j", 0.5, 0, 0.3021]], "relaxed_in": "r²SCAN", "before_relaxation": {"source": "a calculated one from the Alexandria database", "space_group": "Immm", "cell": {"a": 3.521, "b": 4.757, "c": 11.46}, "sites": [["Cr", "4i", 0, 0, 0.1608], ["Se", "2b", 0, 0.5, 0.5], ["S", "4j", 0.5, 0, 0.3013]]}}, "values": {"formation_energy_eV_per_atom": -0.884, "energy_above_hull_meV_per_atom": 91, "cohesive_energy_eV_per_atom": 3.97, "band_gap_eV": 0.54, "gap_is_direct": false, "least_direct_gap_eV": 0.68, "density_g_per_cm3": 4.32, "volume_Å3_per_atom": 18.99, "magnetic_order": "antiferromagnetic", "kind_of_order_is_decided_in_this_method": true, "net_moment_μB_per_formula_unit": 0.0, "dimensions_of_bonding": 3, "is_polar": false, "nearest_neighbours_Å": {"Cr–S": 2.39, "Cr–Se": 2.53}, "neighbours": {"Cr": "4 S (2 at 2.39 and 2 at 2.41 Å) and 2 Se at 2.53 Å [CrS₄Se₂ octahedron, angles 83 to 97°]", "Se": "4 Cr at 2.53 Å", "S": "4 Cr (2 at 2.39 and 2 at 2.41 Å)"}, "shortest_distances_of_other_pairs_Å": {"Cr–Cr": 3.53}, "lowest_mixture_of_other_formulas": [{"formula": "Cr2S3", "space_group": "R-3", "share_of_atoms": 0.667, "formation_energy_eV_per_atom": -1.044, "structure_is_from": "the Materials Project"}, {"formula": "Cr2Se3", "space_group": "R-3", "share_of_atoms": 0.333, "formation_energy_eV_per_atom": -0.834, "structure_is_from": "the Materials Project"}], "energy_above_that_mixture_meV_per_atom": 91}, "notes_on_the_results": {"notes": ["Through its 2 Se and 4 S, Cr shares edges with 7 Cr, and corners with 4 Cr (Cr–S/Se–Cr 160 to 180°).", "The formation energy is relative to antiferromagnetic bcc Cr, trigonal Se and orthorhombic S₈.", "Without a U, the gap in r²SCAN of a compound with moments on an open d shell can be several times too narrow."]}, "run_times": {"relaxation_and_ground_state": ["The learned potential PET-OMat, first guess at the structure, which DFT may not use (5 atoms): 14 s on 4 vCPUs (Intel Xeon).", "r²SCAN single point, 9 runs: from 8 s (5 atoms, 120 k-points, spin-polarised) to 34 s (5 atoms, 1,152 k-points, spin-polarised) on 4 vCPUs (AMD EPYC), summing to 2.8 min.", "r²SCAN single point, 7 runs (10 atoms, spin-polarised): from 6 s (240 k-points, light settings) to 15 s (576 k-points) on 16 vCPUs (AMD EPYC), summing to 61 s.", "r²SCAN relaxation, 2 runs (spin-polarised, 6 steps): 9 s (10 atoms, 100 k-points) and 10 s (5 atoms, 384 k-points) on 16 vCPUs (AMD EPYC).", "r²SCAN single point with band energies, 2 runs (10 atoms, 576 k-points, spin-polarised): 13 s (bands at 18 k-points) and 14 s (bands at 153 k-points) on 16 vCPUs (AMD EPYC).", "Together these used 41 vCPU-minutes."]}}